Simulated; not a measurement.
{"step": "HCl* + O* → OH* + Cl*", "face": "Ni(111)", "about": "Part of a network of reactions for the thermal atomic layer deposition of Ni on itself. The slab was cut from the crystal at rev-vdW-DF2's lattice (a = 3.497 Å), and is 6.1 Å thick, with its lowest 50% of atoms held. It's a magnet in rev-vdW-DF2, with up to 0.7 μB on an atom, and the learned potentials that proposed its structures take no spin. In rev-vdW-DF2's tests of this slab with Cl, CO and an adatom, a finer k-mesh than the energies' moved an energy of adsorption by up to 0.01 eV (0.8%), a wider cell (where the site was the same) by 0.007 eV (0.4%), and more held layers by 0.01 eV (0.6%), where the percentages are of those energies' mean size. r²SCAN+rVV10 makes the clean slab a stronger magnet than rev-vdW-DF2 does (0.81 μB an atom against 0.65), and can stand apart on it: counted from CH₄ and H₂, it puts a C atom 0.48 eV higher, against at most 0.13 on the pure metals without spin.", "method": "Plane-wave PAW DFT in our DFT code. rev-vdW-DF2 made the structures and vibrations, from starts that learned potentials proposed, and r²SCAN+rVV10, optB88-vdW and RPBE are single points on those structures. optB88-vdW is close kin to rev-vdW-DF2, so their agreement shows little, and RPBE has no dispersion, so it binds large fragments too weakly. A star marks what is adsorbed. Each fragment is alone in its cell on a clean face, where a film that grows is crowded and rough. Energies are electronic, with no zero-point energy unless they say so. The slab is Ni64, with its lowest 32 atoms held, in a cell of 0.85 nm² by 22.5 Å, with a dipole correction. Its k-mesh is 2×2 shifted for structures and 3×3 shifted for energies, which are extrapolated from a Gaussian smearing of 0.2 eV. Each energy had a search for lower electronic states. rev-vdW-DF2's also tested for a magnet, and the other methods have spin only where it found one. Wavenumbers are with the slab held still, so by the reduced mass the stretch of a bond to one of its atoms is too low, by up to about half where that atom is much the lighter. Reactants and products are each at their lowest found, and apart, from runs that aren't among those timed here. Atoms count as bonded within 1.22 times the sum of their covalent radii plus 0.1 Å, and hollows of different stacking aren't told apart.", "search": "The learned potential PET-MAD began 18 scans and 40 guesses with the bonds half made, and refined the lowest, which it also tried at 24 other places. Another learned potential climbed from 32 copies of the lowest tops. DFT tried 2 of the lowest paths, and a lower one may exist. Moves between sites and conformers are taken to be faster than the step. One calculator jumped between all these structures, which is the likely cause of any warning on its trajectory's energy.", "known_errors": ["Against 15 barriers of small molecules on Ru, Rh, Ir and NiAl, derived from measurements (three are those of functionals that match molecular beams, one of them RPBE), the mean absolute error was 0.41 eV (46% of the mean size) in rev-vdW-DF2, 0.50 (55%) in r²SCAN+rVV10, 0.35 (39%) in optB88-vdW and 0.16 (18%) in RPBE. On average rev-vdW-DF2 put the 7 from the gas 0.56 eV (77%) too low, the 5 splittings on the surface 0.29 eV (31%) too low and the 3 recombinations 0.28 eV (22%) too high. In rev-vdW-DF2, 29 differences between them of over 0.2 eV (0.87 on average) were 58% off, and 86% had the right sign. So rev-vdW-DF2 missed our pass mark (0.2 eV and 25%, with differences under 50% off and 85% right in sign). RPBE met it. Trends between faces are barely tested. No measured case had a halogen, a precursor or a large ligand, or was on Mo or a silicide.", "A random 162 steps were searched again on PET-MAD alone, about three times as hard and from another seed. In rev-vdW-DF2 its top was over 0.1 eV lower (about 14% of a typical barrier) in 24, and that much higher in 11. Only 10 of the lower ones were converged saddles that lead to the products, and those were at most 0.5 eV lower.", "As a test of the program alone, VASP made r²SCAN+rVV10 single points on the same structures for 1099 steps of smaller fragments without spin. Its barriers differed from our DFT code's by a mean 0.004 eV (0.6% of their mean size), and by at most 0.03."], "outcome": "On the lowest proposed path DFT couldn't converge this step's saddle, so the barrier is only an estimate, which may be too high or too low. The top is no stationary point: DFT relaxed it with its reacting coordinates held where PET-MAD's path was highest, and with springs on any other bond within the adsorbate that was about to part. Its distances from the slab were held too, as a first relaxation slid away from that point or was otherwise unsound. ", "reaction_energy_eV": {"rev-vdW-DF2": -1.47, "r²SCAN+rVV10": -1.93, "optB88-vdW": -1.44, "RPBE": -1.23, "range": "0.70 eV, 46% of their mean size (0.49 eV without RPBE)", "signs": "agree"}, "in_rev-vdW-DF2": {"apart": {"HCl*": "Cl to 1 Ni", "O*": "O to 3 Ni", "Cl*": "Cl to 3 Ni", "OH*": "O to 3 Ni"}, "at_the_top": {"bonds_to_the_slab_Å": {"Cl1–Ni(s)": [2.57], "O3–Ni(s)": [1.83, 1.84, 1.88]}, "own_bonds_Å": {"Cl1–H2": 1.34}, "bader_charge_e": -0.89, "bader_charges_e": {"Cl1": -0.34, "H2": 0.38, "O3": -0.93}, "work_function_eV": {"clean": 5.33, "with_it": 5.2}, "d_band_centre_of_the_bonded_atoms_when_clean_eV": -1.46, "moment_of_the_cell_μB": {"clean": 41.45, "with_it": 41.42}, "largest_move_of_a_slab_atom_Å": 0.13, "structure_Å": "Cl1 0.00 0.00 2.47; H2 0.68 -1.12 2.20; O3 1.53 -2.37 1.21; Ni(s) -0.89 0.39 0.09; Ni(s) 0.30 -1.77 -0.02; Ni(s) 1.57 -3.91 0.12; Ni(s) 2.84 -1.72 0.10"}}, "notes": ["In rev-vdW-DF2, r²SCAN+rVV10, optB88-vdW the top lies below the reactants or the products, so the barrier is only the rise to the higher of those."], "run_times": ["a search for a fragment's poses with the learned potential PET-MAD (66 atoms): 161 s on 16 vCPUs (AMD EPYC).", "a search for a step's saddles with the learned potential PET-MAD (67 atoms): 1,749 s on 16 vCPUs (AMD EPYC).", "rev-vdW-DF2 search for a saddle and its ends in our DFT code, with the learned potential PET-MAD choosing the steps, 3 runs (67 atoms): 235 to 2,872 s each on 16 vCPUs (AMD EPYC).", "rev-vdW-DF2 relaxation of a slab in our DFT code (64 atoms): 78 s on 16 vCPUs (AMD EPYC).", "rev-vdW-DF2 single point on a slab in our DFT code, with a search for lower electronic states, 3 runs (64 to 67 atoms): 145 to 1,160 s each on 16 vCPUs (AMD EPYC, Intel Xeon).", "r²SCAN+rVV10 single point on a slab in our DFT code, with a search for lower electronic states, 2 runs (64 to 67 atoms): 550 to 668 s each on 16 vCPUs (Intel Xeon).", "optB88-vdW single point on a slab in our DFT code, with a search for lower electronic states, 2 runs (64 to 67 atoms): 132 to 158 s each on 16 vCPUs (AMD EPYC).", "RPBE single point on a slab in our DFT code, with a search for lower electronic states, 2 runs (64 to 67 atoms): 174 to 316 s each on 16 vCPUs (Intel Xeon).", "searches for saddles and their ends with a learned potential, and not DFT (67 atoms): 14 s on one shared H100.", "rev-vdW-DF2 relaxation of a held top in our DFT code, with the learned potential PET-MAD choosing the steps, 2 runs (67 atoms): 90 to 305 s each on 16 vCPUs (AMD EPYC, Intel Xeon).", "rev-vdW-DF2 force constants of an adsorbate by finite differences in our DFT code (67 atoms): 1,021 s on 16 vCPUs (Intel Xeon)."]}